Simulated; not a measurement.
{"material": "amorphous SiO₂/largely crystalline HfO₂ with an oxide layer of 50% Ce and 50% Dy", "family": "dipole layers between amorphous silica and largely crystalline hafnia", "design": {"dopant": "Ce", "codopant": "Dy", "share": 50}, "added_cations_1e14_per_cm2": {"Ce": 3.63, "Dy": 3.63}, "method": "Learned potentials made this structure. NEP89 quenched the two films, and PET-MAD relaxed them, and then, with every mass set to 25 u, melted the middle of the stack at 5000 K, held it at 3200 K for 4.5 ps, cooled it to 1400 K in 9 ps and then to 100 K, and relaxed it. r²SCAN in our DFT code at 500 eV (PAW, Γ point, dipole correction) then relaxed it for up to 12 steps, towards 0.12 eV/Å. Atoms tagged 0 stayed where the potentials put them, and those tagged 2 moved as one body. The undoped stacks' and crystalline oxides' values were calculated beforehand in our DFT code, with the same PAW files. A threshold shift is the vacuum step of a blank, which is the same stack with a layer of HfO₂, less this stack's. The learned potential is poor for open 4f shells, so it melted Y in place of Dy, and only the DFT relaxation tells the two apart. There Dy is trivalent, with its 4f electrons held in the core, so their levels are left out of the gap.", "check_against_measurements": "This method missed its check: for six elements, differences between mean shifts were 0.32 V off, where 0.25 was allowed and predicting no change gives 0.44. That supports a large change's direction, and not its size. The other quantities are unchecked. No measured shift was compared for Ce. Measured with Dy alone, in other stacks: about −0.25 V from a 1 nm cap, of which an unknown share reached the interface (Van Elshocht et al., Journal of Vacuum Science and Technology B 27, 209, 2009).", "limits": "There is no silicon channel, gate metal or fixed charge, and the layer was put at the interface by hand. The potentials have no explicit long-range electrostatics. PET-MAD's energies favour large dipoles more than r²SCAN's do, so it probably exaggerates differences between layers. The slab's free faces can set its gap. The melt's height is fixed by an assumed volume for each oxide, which the added thickness mostly repeats.", "note": "This is one small glass. Its step scatters from glass to glass by 0.6 to 1.2 V, depending on the layer, so only the mean of many is a prediction. A state's shares are as our DFT code divides it among the atoms, and another division would give other shares.", "caution": "Some of these results are doubtful; see the notes after them.", "zero_of_the_shifts": "The blank only adds HfO₂ to HfO₂, which should shift nothing, yet its vacuum step lies 0.26 ± 0.05 V from that of the stack with no layer, for an unknown cause. So the zero of these shifts is unsure by about that much, and those from the blank were mostly more negative than the measured ones.", "threshold_shift_of_all_cells_V": {"mean": -0.493, "standard_error": 0.064, "cells": 121, "mean_from_the_stack_with_no_layer": -0.224}, "r2SCAN": {"vacuum_step_hafnia_less_silica_eV": -0.693, "slab_gap_eV": 1.077, "highest_filled_state_shares": {"O": 0.94, "Si": 0.0, "Hf": 0.04, "Dy": 0.0, "Ce": 0.01}, "lowest_empty_state_shares": {"O": 0.04, "Si": 0.0, "Hf": 0.0, "Dy": 0.0, "Ce": 0.95}, "threshold_shift_V": -1.31, "largest_force_left_eV_per_angstrom": 0.07, "dopants": {"Ce": {"effective_coordination_number": 5.53, "oxygen_bond_angstrom": 2.257, "share_of_its_oxygens_on_Si": 0.48, "share_of_its_oxygens_on_Hf": 0.48}, "Dy": {"effective_coordination_number": 5.4, "oxygen_bond_angstrom": 2.255, "share_of_its_oxygens_on_Si": 0.35, "share_of_its_oxygens_on_Hf": 0.59}}, "Si_O_Si_bridges": 41, "oxygens_on_one_Si": 14, "O_O_bonds": 0}, "structure_from_the_learned_potentials": {"cell_angstrom": [10.5, 10.5, 30.0], "elements": "O O Si O Si Si Si O O O O Si O O O O O O O Si O Si O Si O Si Si O O Si O Si O O O O O Si O O Si O Si Si O O Si O O O O Si Si O O O Si O Si O O O O O O O O Si O Si Si O Hf O O Hf O Hf O O Hf O Hf O O O O O Hf Hf O O Hf O O O O Hf O O Hf O O O O O O O Hf Hf O O O O Hf O Hf O Hf Hf O O Hf Hf Hf O O Hf O O Hf O Hf O O O O Hf O Hf O O O O Dy Ce Ce O O Dy O O Ce Dy O O Ce O O O O O Dy O O O", "tags": "0111000110110110100101010110110110111100010001011111101100011000100111012211111112222121122112112121121111221221212222211222112122222111221121211111111111111111111111", "positions_angstrom": [[1.367, 3.552, 9.26], [1.337, 5.114, 11.392], [6.799, 4.933, 9.828], [2.116, 3.615, 14.726], [2.68, 0.043, 7.465], [1.785, 3.06, 7.764], [7.221, 2.867, 6.149], [3.798, 1.978, 14.086], [8.983, 9.385, 11.308], [1.906, 1.447, 7.697], [6.362, 9.338, 11.533], [4.88, 9.008, 12.087], [5.672, 4.278, 8.852], [8.631, 4.704, 17.338], [4.908, 7.576, 12.822], [3.459, 10.0, 8.811], [1.304, 1.157, 13.862], [0.466, 3.497, 6.839], [2.461, 7.602, 8.791], [5.663, 5.746, 15.292], [6.526, 1.433, 5.748], [0.223, 6.01, 12.165], [8.234, 2.994, 7.501], [7.597, 10.006, 10.756], [9.153, 5.465, 6.771], [5.915, 6.337, 12.488], [7.094, 2.403, 11.62], [6.089, 9.77, 6.982], [7.692, 1.082, 10.951], [5.098, 1.229, 13.481], [8.081, 5.749, 9.09], [0.04, 8.945, 11.096], [10.339, 2.917, 11.476], [5.876, 3.805, 6.362], [1.914, 9.209, 14.879], [0.028, 7.341, 11.274], [5.921, 5.782, 10.944], [1.257, 3.55, 10.94], [10.291, 7.312, 8.084], [7.688, 7.738, 7.559], [4.943, 3.433, 7.673], [10.011, 3.664, 14.17], [8.811, 6.591, 7.892], [9.366, 3.856, 6.619], [3.839, 0.305, 6.317], [3.794, 8.685, 10.927], [5.399, 0.698, 6.714], [2.315, 2.807, 11.979], [8.068, 2.753, 12.883], [7.399, 6.916, 12.647], [0.383, 6.392, 13.724], [9.438, 3.603, 12.674], [10.287, 1.884, 17.314], [5.242, 8.067, 8.772], [7.34, 3.634, 10.62], [3.276, 4.216, 18.984], [3.756, 8.474, 9.343], [8.5, 3.417, 5.229], [6.584, 8.789, 8.149], [9.937, 9.772, 14.453], [9.316, 5.145, 12.141], [1.533, 9.385, 7.169], [3.312, 3.668, 7.462], [7.314, 9.8, 9.198], [5.605, 2.075, 12.156], [0.505, 9.265, 9.561], [5.182, 1.82, 7.904], [0.966, 10.048, 13.876], [7.176, 6.29, 15.5], [2.296, 2.437, 13.601], [1.046, 8.33, 8.347], [0.931, 9.604, 12.28], [8.437, 9.658, 23.236], [4.939, 0.594, 24.763], [10.143, 6.91, 18.845], [1.62, 0.07, 19.229], [5.015, 6.829, 20.982], [8.523, 5.457, 19.226], [8.346, 9.434, 21.079], [6.585, 6.79, 18.84], [10.157, 2.875, 20.643], [10.184, 5.526, 22.955], [1.432, 4.407, 23.24], [3.187, 0.27, 22.952], [3.185, 5.517, 22.945], [4.833, 9.621, 17.038], [10.187, 0.275, 22.944], [10.317, 4.426, 19.363], [1.514, 5.609, 19.219], [6.686, 6.993, 24.337], [1.434, 0.592, 24.765], [3.453, 9.755, 19.371], [4.935, 0.536, 18.591], [1.432, 3.034, 24.714], [9.705, 7.071, 16.019], [1.497, 9.413, 21.042], [4.931, 3.036, 24.718], [3.127, 2.793, 20.529], [3.184, 2.992, 22.758], [8.376, 1.63, 20.896], [6.661, 2.773, 20.61], [8.433, 5.846, 24.771], [6.874, 1.589, 18.768], [1.351, 1.636, 20.597], [4.906, 4.152, 21.074], [4.905, 1.67, 20.442], [10.185, 8.249, 22.758], [6.685, 8.247, 22.754], [6.644, 8.117, 20.651], [10.186, 6.996, 24.342], [4.936, 5.844, 24.76], [9.729, 1.815, 18.855], [10.187, 2.999, 22.757], [8.382, 4.179, 20.999], [3.186, 6.991, 24.333], [3.186, 8.243, 22.749], [10.187, 1.742, 24.338], [6.687, 0.274, 22.946], [6.686, 1.74, 24.342], [4.965, 5.539, 19.506], [4.952, 2.007, 17.12], [8.437, 0.592, 24.764], [1.436, 9.657, 23.236], [3.186, 1.74, 24.342], [10.186, 8.051, 20.626], [8.425, 6.938, 20.73], [8.435, 8.288, 24.71], [3.297, 8.166, 20.649], [4.935, 8.285, 24.707], [8.438, 3.034, 24.712], [4.935, 4.402, 23.239], [6.686, 5.522, 22.948], [8.436, 4.409, 23.242], [8.373, 9.87, 17.283], [6.555, 9.534, 19.135], [10.134, 9.646, 19.307], [1.438, 8.286, 24.708], [4.937, 9.656, 23.236], [4.988, 9.29, 21.23], [8.303, 0.188, 19.399], [1.438, 5.845, 24.766], [1.575, 4.165, 21.059], [6.681, 2.995, 22.761], [1.659, 5.634, 17.11], [3.201, 8.351, 16.39], [3.264, 3.157, 16.746], [8.67, 7.487, 14.144], [1.697, 8.745, 17.92], [5.499, 5.313, 13.696], [8.161, 0.401, 15.113], [1.445, 6.935, 20.73], [2.976, 1.595, 18.641], [0.154, 4.893, 15.805], [7.027, 3.219, 17.089], [0.854, 3.067, 17.068], [4.784, 6.98, 15.905], [10.319, 8.794, 17.084], [6.606, 4.202, 19.085], [3.401, 6.799, 19.022], [5.312, 4.435, 16.208], [8.944, 2.013, 16.394], [4.502, 10.257, 13.029], [6.559, 8.257, 16.979], [0.664, 0.513, 17.244], [6.277, 1.187, 14.551], [7.352, 8.904, 14.989]]}, "structure_after_r2SCAN": {"cell_angstrom": [10.5, 10.5, 30.0], "elements": "O O Si O Si Si Si O O O O Si O O O O O O O Si O Si O Si O Si Si O O Si O Si O O O O O Si O O Si O Si Si O O Si O O O O Si Si O O O Si O Si O O O O O O O O Si O Si Si O Hf O O Hf O Hf O O Hf O Hf O O O O O Hf Hf O O Hf O O O O Hf O O Hf O O O O O O O Hf Hf O O O O Hf O Hf O Hf Hf O O Hf Hf Hf O O Hf O O Hf O Hf O O O O Hf O Hf O O O O Dy Ce Ce O O Dy O O Ce Dy O O Ce O O O O O Dy O O O", "tags": "0111000110110110100101010110110110111100010001011111101100011000100111012211111112222121122112112121121111221221212222211222112122222111221121211111111111111111111111", "positions_angstrom": [[1.367, 3.552, 9.26], [1.463, 5.156, 11.287], [6.785, 4.979, 9.798], [2.343, 3.753, 14.477], [2.68, 0.043, 7.465], [1.785, 3.06, 7.764], [7.221, 2.867, 6.149], [4.028, 2.105, 14.028], [9.059, 9.484, 11.345], [1.906, 1.447, 7.697], [6.43, 9.55, 11.554], [4.958, 9.103, 12.056], [5.672, 4.278, 8.852], [8.989, 4.862, 16.961], [5.066, 7.673, 12.771], [3.459, 10.0, 8.811], [1.614, 1.182, 13.71], [0.466, 3.497, 6.839], [2.461, 7.602, 8.791], [5.974, 5.825, 15.033], [6.526, 1.433, 5.748], [0.352, 6.018, 12.073], [8.234, 2.994, 7.501], [7.68, 10.1, 10.721], [9.153, 5.465, 6.771], [6.027, 6.44, 12.307], [7.225, 2.446, 11.558], [6.089, 9.77, 6.982], [7.857, 1.186, 10.793], [5.262, 1.252, 13.408], [8.081, 5.749, 9.09], [0.103, 8.992, 11.095], [10.502, 2.914, 11.467], [5.876, 3.805, 6.362], [2.127, 9.191, 14.779], [0.014, 7.389, 11.284], [5.844, 5.881, 10.787], [1.386, 3.571, 10.901], [10.291, 7.312, 8.084], [7.688, 7.738, 7.559], [4.943, 3.433, 7.673], [10.213, 3.715, 14.084], [8.811, 6.591, 7.892], [9.366, 3.856, 6.619], [3.839, 0.305, 6.317], [3.859, 8.733, 10.918], [5.399, 0.698, 6.714], [2.533, 2.852, 11.834], [8.232, 2.736, 12.823], [7.526, 6.993, 12.289], [0.586, 6.416, 13.606], [9.59, 3.623, 12.631], [10.649, 2.076, 16.928], [5.242, 8.067, 8.772], [7.379, 3.752, 10.654], [3.626, 4.463, 18.54], [3.756, 8.474, 9.343], [8.5, 3.417, 5.229], [6.584, 8.789, 8.149], [10.217, 9.859, 14.282], [9.449, 5.154, 12.068], [1.533, 9.385, 7.169], [3.312, 3.668, 7.462], [7.314, 9.8, 9.198], [5.745, 2.056, 12.055], [0.505, 9.265, 9.561], [5.182, 1.82, 7.904], [1.256, 10.08, 13.748], [7.529, 6.247, 15.075], [2.533, 2.513, 13.452], [1.046, 8.33, 8.347], [1.137, 9.614, 12.163], [8.812, 9.864, 22.793], [5.314, 0.799, 24.32], [10.481, 7.097, 18.452], [1.93, 0.305, 18.828], [5.363, 7.027, 20.519], [8.869, 5.671, 18.87], [8.712, 9.628, 20.648], [6.999, 6.972, 18.437], [10.533, 3.077, 20.223], [10.559, 5.731, 22.512], [1.807, 4.612, 22.797], [3.562, 0.476, 22.509], [3.56, 5.723, 22.502], [5.115, 9.692, 16.751], [10.562, 0.481, 22.501], [10.684, 4.636, 18.938], [1.856, 5.821, 18.811], [7.062, 7.199, 23.894], [1.81, 0.798, 24.322], [3.777, 10.045, 19.021], [5.297, 0.682, 18.211], [1.807, 3.24, 24.271], [9.812, 7.294, 15.738], [1.827, 9.619, 20.62], [5.306, 3.241, 24.275], [3.496, 3.019, 20.112], [3.559, 3.197, 22.315], [8.74, 1.834, 20.487], [7.019, 2.965, 20.196], [8.809, 6.051, 24.328], [7.242, 1.785, 18.368], [1.729, 1.859, 20.224], [5.266, 4.363, 20.622], [5.259, 1.883, 20.016], [10.56, 8.454, 22.314], [7.06, 8.452, 22.311], [7.012, 8.304, 20.236], [10.561, 7.201, 23.9], [5.311, 6.05, 24.316], [10.139, 1.973, 18.482], [10.562, 3.205, 22.314], [8.754, 4.382, 20.57], [3.562, 7.196, 23.89], [3.561, 8.449, 22.306], [10.562, 1.948, 23.895], [7.062, 0.48, 22.504], [7.062, 1.946, 23.899], [5.336, 5.743, 19.044], [5.302, 2.119, 16.74], [8.812, 0.798, 24.321], [1.811, 9.863, 22.793], [3.561, 1.946, 23.899], [10.563, 8.268, 20.196], [8.798, 7.134, 20.349], [8.81, 8.493, 24.267], [3.662, 8.399, 20.205], [5.31, 8.491, 24.264], [8.813, 3.24, 24.269], [5.31, 4.608, 22.796], [7.062, 5.727, 22.505], [8.811, 4.615, 22.799], [8.705, 10.055, 16.859], [6.926, 9.722, 18.711], [10.461, 9.859, 18.884], [1.813, 8.491, 24.266], [5.312, 9.862, 22.793], [5.373, 9.499, 20.774], [8.668, 0.388, 18.997], [1.813, 6.05, 24.323], [1.952, 4.392, 20.616], [7.056, 3.201, 22.318], [1.993, 6.042, 16.714], [3.504, 8.245, 16.309], [3.589, 3.266, 16.405], [8.834, 7.594, 13.796], [1.994, 8.939, 17.719], [5.665, 5.364, 13.477], [8.461, 0.546, 14.812], [1.849, 7.151, 20.279], [3.298, 1.845, 18.221], [0.342, 5.149, 15.613], [7.364, 3.353, 16.733], [1.18, 3.306, 16.764], [5.22, 7.101, 15.682], [10.691, 8.973, 16.665], [6.977, 4.395, 18.675], [3.835, 7.093, 18.501], [5.593, 4.563, 15.991], [9.266, 2.164, 16.075], [4.522, 10.334, 13.001], [6.905, 8.465, 16.649], [1.047, 0.724, 16.812], [6.48, 1.2, 14.414], [7.591, 9.037, 14.609]]}, "notes_on_the_results": {"known_limit": "Where our DFT code holds a lanthanide's 4f shell in the core, it uses pslibrary's PAW files with an added f projector. That projector was set by agreement with VASP, so a repeat in VASP isn't wholly independent. "}, "run_times": ["melt and quench of 2 cells with the learned potential PET-MAD, 64 runs (166 atoms): 2,069 to 6,482 s each on 4 vCPUs (AMD EPYC, Intel Xeon).", "r²SCAN relaxation in our DFT code, 128 runs (166 atoms): 449 to 12,205 s each on 16 vCPUs (AMD EPYC, Intel Xeon).", "HSE06 single point in our DFT code, 3 runs (166 atoms): 586 to 864 s each on 16 vCPUs (AMD EPYC, Intel Xeon)."]}